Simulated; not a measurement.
{"formula": "MnIn(BF4)2", "space_group": "P-3m1", "property": "phonon spectrum", "method": {"name": "harmonic phonons by finite displacements in r²SCAN+U", "program": "Our DFT code for the forces and phonopy 4.13 for the interpolation, with our own scripts for the force constants and sums", "known_error": "In our tests of r²SCAN, 11 of 136 crystals with a measured structure had an imaginary mode, and in 7 crystals whose lowest mode was at 20i to 73i cm⁻¹, VASP's lay within 9 cm⁻¹ of it."}, "notes": ["The force constants are from frozen waves at 6 distinct wavevectors, on a superlattice that is at least 11 Å across.", "Its magnetic state has less symmetry than its space group, as has any distortion that comes with it, which can split modes, and where it makes two kinds of one named point, the softer is listed.", "The zone's boundary is listed only where a wave doubles the cell.", "The dispersion's lines are in the reciprocal axes of the conventional cell, and run from Γ up to the wave that doubles the primitive cell. A point with * is interpolated, which is least sure for the lowest branches, and can make a real mode imaginary. The moments make some equivalent directions unlike. Each line is only one of those, and its indices don't say which. Without the LO–TO splitting, its longitudinal modes may be too low at ζ = 0, and any interpolated point is less sure.", "A negative frequency is an imaginary one.", "The remaining notes are on the crystal's structure and ground state.", "In our tests on five chlorides and bromides, the gap in r²SCAN with a U was up to 1.5 eV too narrow. We have tested no fluoride, whose gap may be several eV too narrow.", "r²SCAN+U can choose the wrong magnetic order, or give one to a crystal that really has none."], "caution": "Some of these results are doubtful; see the notes after them.", "values": {"has_imaginary_modes": true, "most_imaginary_frequency_cm-1": -94, "most_imaginary_at": "L", "highest_frequency_cm-1": 1142, "optical_frequencies_at_gamma_cm-1": [-77, -60, -59, 9, 9, 61, 87, 87, 116, 119, 119, 122, 146, 152, 152, 324, 324, 348, 348, 498, 504, 512, 512, 529, 529, 776, 793, 976, 976, 1000, 1000, 1087, 1136], "frequencies_at_zone_boundary_cm-1": {"L": [-94, -64, -41, -8, 20, 25, 50, 73, 75, 80, 84, 99, 120, 128, 133, 144, 157, 162, 328, 342, 344, 350, 497, 499, 514, 515, 528, 534, 780, 786, 969, 978, 1005, 1032, 1117, 1120], "M": [-84, -69, -51, -36, 35, 41, 47, 50, 67, 71, 91, 104, 106, 119, 136, 137, 163, 165, 326, 338, 344, 351, 496, 500, 514, 515, 528, 534, 780, 786, 966, 976, 1012, 1059, 1100, 1113], "A": [-77, -64, -64, 19, 19, 40, 57, 57, 59, 59, 83, 121, 121, 128, 146, 151, 152, 156, 323, 323, 350, 350, 499, 503, 512, 512, 530, 530, 778, 791, 978, 978, 997, 997, 1127, 1142]}, "dispersion_cm-1": {"(ζ, 0, 0)": {"ζ = 0": [-77, -60, -59, 0, 0, 0, 9, 9, 61, 87, 87, 116, 119, 119, 122, 146, 152, 152, 324, 324, 348, 348, 498, 504, 512, 512, 529, 529, 776, 793, 976, 976, 1000, 1000, 1087, 1136], "ζ = 1/4*": [-81, -66, -57, -8, 21, 28, 41, 43, 61, 82, 93, 105, 106, 121, 130, 136, 159, 167, 325, 330, 348, 349, 496, 503, 512, 513, 530, 532, 777, 790, 967, 974, 1010, 1039, 1091, 1126], "ζ = 1/2": [-84, -69, -51, -36, 37, 41, 48, 50, 67, 72, 91, 104, 106, 119, 136, 142, 163, 165, 326, 338, 344, 351, 496, 500, 514, 515, 528, 534, 780, 786, 966, 976, 1012, 1071, 1100, 1113]}, "(ζ, ζ, 0)": {"ζ = 0": [-77, -60, -59, 0, 0, 0, 9, 9, 61, 87, 87, 116, 119, 119, 122, 146, 152, 152, 324, 324, 348, 348, 498, 504, 512, 512, 529, 529, 776, 793, 976, 976, 1000, 1000, 1087, 1136], "ζ = 1/3*": [-76, -75, -53, -17, -16, -11, 63, 63, 66, 69, 110, 111, 116, 119, 119, 144, 157, 157, 329, 340, 340, 352, 498, 498, 509, 526, 526, 530, 783, 783, 958, 1002, 1005, 1065, 1105, 1105], "ζ = 1/2": [-84, -69, -51, -36, 37, 41, 48, 50, 67, 72, 91, 104, 106, 119, 136, 142, 163, 165, 326, 338, 344, 351, 496, 500, 514, 515, 528, 534, 780, 786, 966, 976, 1012, 1071, 1100, 1113]}, "(0, 0, ζ)": {"ζ = 0": [-77, -60, -59, 0, 0, 0, 9, 9, 61, 87, 87, 116, 119, 119, 122, 146, 152, 152, 324, 324, 348, 348, 498, 504, 512, 512, 529, 529, 776, 793, 976, 976, 1000, 1000, 1087, 1136], "ζ = 1/4*": [-77, -62, -62, 13, 13, 31, 36, 36, 76, 77, 77, 119, 121, 121, 141, 146, 152, 152, 323, 323, 349, 349, 498, 504, 512, 512, 530, 530, 777, 792, 977, 977, 999, 999, 1105, 1141], "ζ = 1/3*": [-77, -63, -63, 16, 16, 36, 44, 44, 71, 71, 80, 121, 121, 124, 146, 148, 152, 152, 323, 323, 350, 350, 499, 504, 512, 512, 530, 530, 778, 791, 977, 977, 998, 998, 1115, 1142], "ζ = 1/2": [-77, -64, -64, 19, 19, 40, 57, 57, 59, 59, 83, 121, 121, 128, 146, 151, 152, 156, 323, 323, 350, 350, 499, 503, 512, 512, 530, 530, 778, 791, 978, 978, 997, 997, 1127, 1142]}}, "density_of_states": {"bin_width_cm-1": 100, "percent_of_modes": [19, 20, 0, 11, 4, 13, 0, 6, 0, 6, 6, 5], "percent_imaginary": 10.7}, "mean_frequency_cm-1": null, "zero_point_energy_meV_per_atom": null, "vibrational_entropy_J_per_K_mol_atoms": null, "isochoric_heat_capacity_J_per_K_mol_atoms": null}, "structure": {"cell": {"a": 5.949, "c": 6.267}, "sites": [["Mn", "1a", 0, 0, 0], ["In", "1b", 0, 0, 0.5], ["B", "2d", "1/3", "2/3", 0.206], ["F", "2d", "1/3", "2/3", 0.426], ["F", "6i", 0.2053, 0.7947, 0.1276]], "relaxed_in": "r²SCAN+U (U = 1.7 eV on Mn)", "starting_structure": "a calculated one from the Alexandria database"}, "ground_state": {"method": "r²SCAN+U", "program": "our DFT code", "energy_above_hull_meV_per_atom": 179, "magnetic_order": "antiferromagnetic"}, "notes_on_the_results": {"notes": ["With so small a gap the electrons are smeared by 0.15 eV, as a metal's are, which can put some of them across it.", "The band gap in r²SCAN+U is too small for Born charges, so the LO–TO splitting is left out near Γ, and the top of each band of modes may be too low. So may the highest frequency, and any gap between the bands may be too wide or not be real.", "There are imaginary modes at 6 of the 6 wavevectors that were calculated. The lowest calculated mode is 94i cm⁻¹ at L. It has 98% of its kinetic energy on F. F moves furthest. So the crystal would distort at 0 K, unless zero-point motion prevents it. Heat can make such a structure stable, which harmonic phonons can't show.", "The sums over the modes don't count as values, since they need every mode to be real. With every imaginary mode, which is 10.7% of all, taken as a real one of the same size, the sums over the zone give a mean frequency of 383 cm⁻¹, a zero-point energy of 71.2 meV per atom, and at 298 K an entropy of 29.0 and a heat capacity of 18.2 J/(K·mol of atoms). The lowest gap in the spectrum runs from 170 to 323 cm⁻¹.", "The forces are those of its calculated antiferromagnetic order at 0 K."]}, "run_times": {"this_property": ["Our DFT code, r²SCAN+U single point, 101 runs (spin-polarised): from 30 s (24 atoms, 192 k-points) to 2.4 min (48 atoms, 96 k-points) on 16 vCPUs, summing to 2.4 h.", "phonopy, phonon spectrum and thermal properties from given force constants (12 atoms): 3 s on 4 vCPUs (Intel Xeon).", "phonopy, phonon density of states from given force constants (12 atoms): 2 s on 4 vCPUs (Intel Xeon).", "phonopy, phonon dispersion from given force constants (12 atoms): 2 s on 4 vCPUs (Intel Xeon).", "Together these used 38 vCPU-hours."]}}